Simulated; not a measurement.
{"formula": "YZr3", "space_group": "P6_3/mmc", "property": "orbital make-up of the electronic states", "method": {"name": "r²SCAN, with Löwdin's projections of the states", "program": "our DFT code", "known_error": "In our tests on 61 crystals, our DFT code and VASP agreed within 0.05 eV on a centre and 1 point on a share nine times in ten, but another choice of orbitals often changes a share by 10 to 60% of itself, and typically moves a centre by 0.1 eV, or by 0.3 for an early metal's d and 0.7 for a metal's p."}, "notes": ["Our DFT code projects the states on free atoms' orbitals, made orthogonal by Löwdin's method, and our own script averages over energy, so counts and shares are approximate.", "A shell's centre is the mean energy of the middle 80% of its filled states, over all its element's atoms, and its marks are the means around their 10% and 90% points. Its count includes its share of the bonds, so a formally empty shell has one too.", "Energies are from the Fermi level, and states are counted down to −17 eV. A shell may have gaps between its marks, so its centre is a mean and needn't be a level. Weight in a distant band can pull a mark far out, and the centre too.", "Densities of states are of both spins, and are converged to about 5%, except beside narrow peaks and in dips. Those at the Fermi level are averaged over about 0.1 eV, so beside a steep edge they take in its tail.", "The rest of the states lies in shells that aren't named, such as most elements' outer s, or in no orbital, as between the atoms. Most metals' empty p shells aren't projected on, so their neighbours' counts and shares take in part of that weight.", "The d shell of Y is wide enough to take in part of the neighbours' states, so its weight in the filled states and at the Fermi level can be too high."], "structure": {"cell": {"a": 6.698, "c": 5.219}, "sites": [["Y", "2c", "1/3", "2/3", 0.25], ["Zr", "6h", 0.8394, 0.6788, 0.25]], "relaxed_in": "r²SCAN", "starting_structure": "a calculated one from the Open Quantum Materials Database"}, "values": {"filled_shells": {"Y 4d": {"electrons_per_atom": 2.2, "centre_eV": -1.3, "lower_mark_eV": -2.5, "upper_mark_eV": -0.3}, "Zr 4d": {"electrons_per_atom": 3.0, "centre_eV": -1.19, "lower_mark_eV": -2.3, "upper_mark_eV": -0.3}}, "states_at_the_fermi_level_per_eV_per_atom": 0.68, "mean_states_per_eV_per_atom_in_ranges_from_the_fermi_level": {"−1.5 to 0 eV": 1.29, "−0.3 to 0 eV": 1.16, "0 to 0.3 eV": 0.7, "0 to 1.5 eV": 1.29}, "shares_at_the_fermi_level_percent": {"Zr 4d": 74, "Y 4d": 15, "the rest": 10}, "states_at_the_fermi_level_per_eV_per_atom_of_its_element": {"Y 4d": 0.42, "Zr 4d": 0.68}}, "ground_state": {"method": "r²SCAN", "program": "our DFT code", "energy_above_hull_meV_per_atom": 77, "magnetic_order": "none"}, "notes_on_the_results": {"notes": ["Within 1.5 eV of the Fermi level the density of states, per eV and atom and averaged over about 0.1 eV, is highest (1.83) at the upper end of that range. Within 1.5 eV of the Fermi level it is lowest (0.66) at +0.05 eV."]}, "run_times": {"this_property": ["Our DFT code, r²SCAN single point with density of states (8 atoms, 252 k-points, 1,872-point k-mesh for the density of states): 9 s on 16 vCPUs (AMD EPYC)."]}}